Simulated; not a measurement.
{"formula": "K4TlY3O8", "space_group": "R-3m", "property": "Bader charges", "method": {"name": "r²SCAN, with Bader's analysis of the density", "program": "our DFT code", "known_error": "In our tests on over 100 crystals, our DFT code's and VASP's mean charges of an element differed by 0.01 e in the median, and by about 0.3 e at most, in perchlorates, where our DFT code's match a calculation with all the electrons."}, "notes": ["Sites are numbered by element in the order of the structure's list, and are given only where an element's atoms differ by 0.05 e or more.", "A Bader charge is not an oxidation state: in a salt it's usually smaller, and in an alloy it also counts how the atoms share the space.", "Our own script averages the atoms' charges, and gives any maximum of the density on a bond between two like atoms of a non-metal or metalloid to those atoms.", "The values leave out spin–orbit coupling.", "The remaining notes are on the crystal's structure and ground state.", "The gap in r²SCAN is typically 20 to 30% too narrow, by our tests."], "values": {"mean_charges_e": {"K": 0.81, "Tl": 1.45, "Y": 2.18, "O": -1.4}, "charges_of_unlike_sites_e": {"O1": -1.48, "O2": -1.38}, "mean_basin_volumes_Å3": {"K": 18.3, "Tl": 17.0, "Y": 12.7, "O": 15.9}}, "structure": {"cell": {"a": 6.896, "c": 18.605}, "sites": [["K", "3a", 0, 0, 0], ["K", "9e", 0.5, 0, 0], ["Tl", "3b", 0, 0, 0.5], ["Y", "9d", 0.5, 0, 0.5], ["O", "6c", 0, 0, 0.2281], ["O", "18h", 0.1635, 0.8365, 0.1025]], "relaxed_in": "r²SCAN", "starting_structure": "a calculated one from the Alexandria database"}, "ground_state": {"method": "r²SCAN", "program": "our DFT code", "energy_above_hull_meV_per_atom": 16, "magnetic_order": "none"}, "run_times": {"this_property": ["Our DFT code, r²SCAN single point with Bader charges (16 atoms, 196 k-points): 27 s on 4 vCPUs (Intel Xeon)."]}}